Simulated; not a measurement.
{"formula": "Ge(TeO3)2", "space_group": "P2_1/c", "property": "point defect", "of": {"defect": "Te on Ge's site"}, "method": {"name": "r²SCAN supercell at one k-point, searched from several starting structures in PBEsol, relaxed in VASP, given its energies by single points in our DFT code, corrected for its size, and set against HSE06's band edges", "program": "VASP 6.6.1 for the supercells' structures, with our DFT code for their energies, our DFT code for the band edges and the permittivity, and pydefect 0.10.1 for the correction", "known_error": "This sort of defect wasn't checked systematically, but donors' levels deeper than 0.1 eV were 0.4 eV from measured ones on average, and anion vacancies' 0.6 eV; formation energies were 0.5 eV off for Schottky and Frenkel pairs, nearly all in halides, and a like calculation of neutral oxygen vacancies was 0.8 eV off. All those tests but the oxygen vacancies' had VASP's energies for the supercells, and not our DFT code's. The cells weren't relaxed again in our DFT code, which would usually change the energies only slightly. A capture's relaxation and emission peak are more sensitive to that."}, "notes": ["Charges from +2 to 0 were calculated, in a supercell of 72 atoms whose images lie 10.5 Å apart. There, at one mean-value k-point, away from Γ, VASP relaxed eleven defect structures with PBEsol, and then, with r²SCAN, the best at each charge that the defect held. A relaxation stops, often at its first step in the second functional, once it is predicted to gain under 4 meV more in the first or 8 meV in the second, and that gain is counted. One that runs out of steps may have up to 50 meV left. The size correction (after Kumagai and Oba) uses a static permittivity of 7.6 to 9.2 by axis.", "The remaining notes are on the crystal's structure and ground state.", "The gap in r²SCAN is typically 20 to 30% too narrow, by our tests."], "caution": "Some of these results are doubtful; see the notes after them.", "structure": {"cell": {"a": 5.249, "b": 7.129, "c": 8.955, "beta": 124.51}, "sites": [["Ge", "2a", 0, 0, 0], ["Te", "4e", 0.3, 0.1565, 0.7804], ["O", "4e", 0.1867, 0.0877, 0.2383], ["O", "4e", 0.2742, 0.7076, 0.588], ["O", "4e", 0.2882, 0.1477, 0.9887]], "relaxed_in": "r²SCAN", "starting_structure": "a measured one from the Crystallography Open Database"}, "values": {"host_band_gap_eV": 5.38, "stable_charges": [2, 0], "further_charges_may_be_stable": true, "transition_levels": [{"charges": "+2/0", "above_valence_band_eV": 2.74, "below_conduction_band_eV": 2.64}], "formation_energy_with_fermi_level_at_valence_band_top_eV": {"+2": -3.62, "+1": -0.7, "0": 1.87}, "formation_energy_with_fermi_level_in_mid_gap_eV": 1.76, "growth_for_these_energies": {"favours_the_defect": "most", "chemical_potentials_from_elements_at_0_K_eV": {"Te": 0.0, "Ge": -2.4}, "in_equilibrium_with": ["solid TeO₂ from the Materials Project"]}, "opposite_growth": {"chemical_potentials_from_elements_at_0_K_eV": {"Te": -1.03, "Ge": -3.25}, "in_equilibrium_with": ["solid GeO₂ from the Materials Project"], "adds_to_formation_energy_eV": 0.17}, "capture_of_a_carrier": {"charge_before": 1, "captures": "electron", "zero_phonon_line_eV": 2.81, "relaxation_energy_eV": 1.23, "mean_phonon_energy_meV": 67, "huang_rhys_factor": null, "classical_barrier_to_nonradiative_capture_eV": 0.51, "emission_peak_if_radiative_eV": 1.59, "emission_width_at_300_K_eV": 0.73}}, "ground_state": {"method": "r²SCAN", "program": "our DFT code", "energy_above_hull_meV_per_atom": 0, "magnetic_order": "none"}, "notes_on_the_results": {"notes": ["Aligned by the mean electrostatic potential, HSE06's valence-band top lies 0.62 eV below r²SCAN's, and its conduction-band bottom 0.30 eV above r²SCAN's, whose gap is 4.46 eV with the supercell's settings. These values leave out spin–orbit coupling, which narrows the ground state's gap by 0.09 eV. Unless it is said below, a deep level stays put while those edges move, so its depth changes by that edge's shift.", "The formation energies and levels are from single points in our DFT code with r²SCAN, at the same k-point, on the structures that VASP relaxed: the perfect cell's and the defect's at charges of +2, +1 and 0. The elements' energies are our DFT code's too, as the chemical potentials are. The structures, the spins, the orbitals that decide which states count and the relaxation that follows a capture are VASP's. So are r²SCAN's own gap and band edges above, and the energy by which the perfect crystal traps a carrier, which therefore compares only roughly with the energies here.", "The level (+2/0) takes more than one electron at once (negative U), and there the charge +1 lies 0.18 eV higher.", "At a charge of +2, it has 6 O at 1.92 Å, where Ge had 6 O at 1.89 Å. At a charge of 0, it has 5 O at 1.97 to 2.13 Å, where Ge had 6 O at 1.89 Å (of which 1 O is now 2.55 Å away).", "At a charge of +1 the defect can capture an electron from the conduction-band bottom, which frees 2.81 eV. The atoms then move, by 7.7 amu^½ Å in mass-weighted distance, and give 1.23 eV to phonons, so the emission peaks at 1.59 eV. Of that relaxation, 0.28 eV is the correction for the cell's size, mostly for the ions' polarisation beyond it. The motion and its forces are only those within the cell. By the forces that set off that motion, the phonons' mean energy is 67 meV, and so the Huang–Rhys factor is 18. That makes the band 0.67 eV wide at half its height in the cold, and 0.73 eV at 300 K. The two states' parabolas cross 0.51 eV up, which is the classical barrier to capture without light. Any error in HSE06's gap passes into these energies. This capture is at the level (+1/0), 2.56 eV above the valence-band top and 2.81 eV below the conduction-band bottom. That isn't among the levels above, since the state at a charge of +1 misses being stable by 0.18 eV where it comes nearest. In that state, with one unpaired electron and 91% of the atoms' spin on one Te and six O, it has 6 O at 2.03 Å, where Ge had 6 O at 1.89 Å. Stiff modes rule the phonons' mean energy, and far softer ones the atoms' motion, so that Huang–Rhys factor can't be trusted. The electron is taken from its band's edge, though by this method it first traps itself in this crystal, by 0.77 eV, which would lower the zero-phonon line by as much. In our tests in GaN, this method's emission peaks were 0.15 to 0.9 eV too low.", "No run was made at a negative charge, since the search stops where PBEsol shows no level of the defect's own for more electrons, so such a state isn't ruled out.", "O₂ is taken as no richer than at 1000 K and 1 bar, and all else is at 0 K. With the Fermi level less than 1.81 eV above the valence-band top its energy is below zero, so it would form until it had pushed the Fermi level back.", "Only the nearest neighbours are listed, so longer bonds may be left out. HSE06 often makes so wide a gap too narrow, by a few tenths of an eV or, in the widest, by over 2 eV, so levels may lie further from one edge or both than is given, and one just inside the true gap may be missed. The edges' error also passes into the formation energies of charged states, and of those with a shallow or localised carrier."]}, "run_times": {"this_property": ["Our DFT code, r²SCAN single point, 5 runs: from 9 s (18 atoms, 36 k-points) to 1.7 min (72 atoms, 1 k-point, spin-polarised, charged cell) on 4 vCPUs, summing to 4.9 min.", "Our DFT code, HSE06 single point with band energies (18 atoms, 24 k-points, bands at 4 k-points): 73 s on 16 vCPUs (AMD EPYC).", "Our DFT code, r²SCAN single point with band energies (18 atoms, 64 k-points, bands at 4 k-points): 19 s on 4 vCPUs (AMD EPYC).", "Our DFT code, r²SCAN DFPT Γ-point phonons, permittivity and Born charges with their ground state (18 atoms, 36 k-points, further k-points of its own for the field's response): 38 s on 16 vCPUs (AMD EPYC).", "pydefect, finite-size charge corrections, 9 runs: 2 to 3 s each on 4 vCPUs (AMD EPYC), summing to 23 s.", "Its runs, timed or not, include those on the perfect crystal, and any on an element, but not those behind its hull of competing phases."]}}